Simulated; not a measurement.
{"formula": "GaV4Te4Se4", "space_group": "F-43m", "property": "magnetic ground state among collinear orders", "method": {"name": "r²SCAN", "program": "dft", "known_error": "On insulators without a U in our tests, it told rightly whether a magnet has a net moment or is an antiferromagnet in 124 of 135, missed measured ordered moments by 0.4 μB on average, and gave an order to 9 of 22 that really have none. Its competing phases and elements may have used any of our builds. Put on one zero, their energies agreed within 0.13 meV per atom in nine of ten, but about one magnetic run in fifty ended in another state."}, "notes": ["The moments are spins alone, and a site's is that within a sphere whose radius is about 0.4 of its atom's shortest bond.", "The values with spin–orbit coupling rest on a further run, with no atom moved and the spins started along c. All the others leave it out."], "caution": "Some of these results are doubtful; see the notes after them.", "values": {"magnetic_order": "ferromagnetic", "kind_of_order_is_decided_in_this_method": true, "net_moment_μB_per_formula_unit": 5.0, "magnetisation_T": 0.19, "site_moments_μB": {"V": 1.32, "Te": -0.08, "Se": -0.13}, "with_spin_orbit": {"sizes_of_spin_moments_μB": {"V": 1.33}, "net_spin_moment_μB_per_formula_unit": 5.03}, "without_it_on_the_same_k_points": {"sizes_of_spin_moments_μB": {"V": 1.32}, "net_spin_moment_μB_per_formula_unit": 5.0}, "list_of_orders": [{"order": "parallel spins", "energy_meV_per_magnetic_atom": 0}, {"order": "spins opposed in none of the V–V pairs at 3.00 Å, 2/3 at 4.60 Å and 2/3 at 6.63 Å", "energy_meV_per_magnetic_atom": 9.3}, {"order": "spins opposed in 2/3 of the V–V pairs at 3.00 Å, none at 4.60 Å and 2/3 at 6.63 Å", "energy_meV_per_magnetic_atom": 108}, {"order": "spins opposed in 2/3 of the V–V pairs at 3.00 Å, 2/3 at 4.60 Å and 2/3 at 6.63 Å", "energy_meV_per_magnetic_atom": 118}]}, "structure": {"cell": {"a": 10.748}, "sites": [["Ga", "4a", 0, 0, 0], ["V", "16e", 0.4014, 0.4014, 0.4014], ["Te", "16e", 0.1373, 0.1373, 0.1373], ["Se", "16e", 0.6257, 0.6257, 0.6257]], "relaxed_in": "r²SCAN", "starting_structure": "a calculated one, made by putting other elements into a structure from the Materials Project or the Crystallography Open Database and relaxing it with the learned potential PET-OMat"}, "ground_state": {"method": "r²SCAN", "program": "dft", "energy_above_hull_meV_per_atom": 36}, "notes_on_the_results": {"notes": ["By their coarse meshes of k-points, the list's energies can be several meV off.", "This is the lowest state found from six collinear starts. The list's distances and energies, per V, are from rougher runs with fewer k-points, on the structure relaxed from parallel spins. With the full k-points, and relaxed only where that promised a gain, the best other state lies 9.3 meV per V higher. The list leaves out further states, from +121 up. In the list, the states at +108 and +118 are metals.", "Without a U, the gap in r²SCAN of a compound with moments on an open d shell can be several times too narrow."]}}